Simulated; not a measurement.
{"formula": "AgMnCl5", "space_group": "Cc", "property": "effective masses", "method": {"name": "r²SCAN+U+rVV10 without spin–orbit coupling or phonons, as the bare bands' conductivity masses, averaged over each edge's carriers at 300 K", "program": "The DFT code and BoltzTraP2 26.3.1"}, "notes": ["A carrier's mass is the harmonic mean over directions.", "The distance to the next band is the least at one k-point, among the states within 0.1 eV of the edge.", "The moments are held in their order, which a real crystal may have lost at 300 K. Another order, even of nearly the same energy, can halve or double a heavy mass.", "These masses can depend strongly on the U, and with the same U two codes differed by a quarter in one of our tests. Real carriers in such a crystal may hop as small polarons, which are left out.", "Coordinates of k are in the reciprocal axes of the conventional cell.", "The remaining notes are on the crystal's structure and ground state.", "r²SCAN+U+rVV10 can choose the wrong magnetic order, or give one to a crystal that really has none."], "caution": "Some of these results are doubtful; see the notes after them.", "values": {"electron_mass_mₑ": 5.5, "electron_masses_by_direction_mₑ": {"along b": 2.6, "at 8° from c": 8.0, "at 8° from the normal to the bc plane": 25}, "electron_density_of_states_mass_mₑ": 6.5, "effective_density_of_conduction_states_at_300_K_per_cm3": 4.2e+20, "conduction_bottom_at": "zone-boundary point k = (0, 0, 0.5)", "distance_to_the_next_conduction_band_of_its_spin_eV": 0.39, "hole_mass_mₑ": 5.3, "hole_masses_by_direction_mₑ": {"along b": 2.8, "at 9° from [101]": 6.2, "at 9° from [10−1]": 21}, "hole_density_of_states_mass_mₑ": 7.8, "effective_density_of_valence_states_at_300_K_per_cm3": 5.5e+20, "valence_top_at": "near k = (0.28, 0.49, 0.16)", "distance_to_the_next_valence_band_of_its_spin_eV": 0.15}, "structure": {"cell": {"a": 9.43, "b": 7.898, "c": 9.382, "beta": 110.25}, "sites": [["Ag", "4a", 0, 0.0393, 0], ["Mn", "4a", 0.2267, 0.2484, 0.7617], ["Cl", "4a", 0.088, 0.3094, 0.9148], ["Cl", "4a", 0.1793, 0.0392, 0.2657], ["Cl", "4a", 0.2819, 0.4663, 0.263], ["Cl", "4a", 0.368, 0.1915, 0.6192], ["Cl", "4a", 0.4755, 0.2319, 0.0233]], "relaxed_in": "r²SCAN+U+rVV10 (U = 1.7 eV on Mn)", "starting_structure": "a calculated one from the Alexandria database"}, "ground_state": {"method": "r²SCAN+U+rVV10", "program": "dft", "energy_above_hull_meV_per_atom": 37, "magnetic_order": "antiferromagnetic"}, "notes_on_the_results": {"notes": ["HSE06 puts the valence top at zone-boundary point k = (0.5, 0.5, 0), so the holes' masses may differ from these.", "The gap of these bands, 0.48 eV, is well under HSE06's, 1.43, but HSE06 can overstate the gaps of such compounds, so either may be the nearer.", "The real crystal may be a metal, without these band edges.", "The remaining notes are on the crystal's structure and ground state.", "The crystal's relaxation moved far from the starting structure.", "The crystal's relaxation began in space group C2/c with 14 atoms in the primitive cell, and didn't keep that symmetry.", "The crystal has moments on Ag, which has no U, and in our tests on such compounds the gap in r²SCAN+U+rVV10 was typically a third of HSE06's."], "on_the_method": {"known_error": "We have no test on magnets or on bands as narrow as its electrons' and holes', whose masses depend strongly on the functional and the U, and whose real carriers often hop as small polarons."}}, "run_times": {"this_property": ["r²SCAN+U+rVV10 single point with band energies, 5 runs (14 atoms, 128 k-points, spin-polarised): from 42 s (bands at 1 k-point) to 5.2 min (bands at 320 k-points) on 16 vCPUs (Intel Xeon), summing to 12 min.", "BoltzTraP2, band interpolation and Boltzmann transport (14 atoms, 10 bands, 363 irreducible k-points): 6 s on 4 vCPUs (AMD EPYC).", "Together these used 3.2 vCPU-hours."]}}